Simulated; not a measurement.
{"formula": "CrRh2Zn", "space_group": "Fm-3m", "property": "Bader charges", "method": {"name": "r²SCAN, with Bader's analysis of the density", "program": "our DFT code", "known_error": "In our tests on over 100 crystals, our DFT code's and VASP's mean charges of an element differed by 0.01 e in the median, and by about 0.3 e at most, in perchlorates, where our DFT code's match a calculation with all the electrons."}, "notes": ["A Bader charge is not an oxidation state: in a salt it's usually smaller, and in an alloy it also counts how the atoms share the space.", "Our own script averages the atoms' charges, and gives any maximum of the density on a bond between two like atoms of a non-metal or metalloid to those atoms.", "Electrons between the atoms, as in an electride, count as an atom's unless the density has a maximum there.", "The remaining notes are on the crystal's structure and ground state.", "r²SCAN can give a metal moments that are too large, or that the real one lacks, and can choose the wrong order."], "structure": {"cell": {"a": 5.983}, "sites": [["Cr", "4a", 0, 0, 0], ["Rh", "8c", 0.25, 0.25, 0.25], ["Zn", "4b", 0.5, 0.5, 0.5]], "relaxed_in": "r²SCAN", "starting_structure": "a calculated one from the Alexandria database"}, "values": {"mean_charges_e": {"Cr": 1.01, "Rh": -0.69, "Zn": 0.38}, "mean_basin_volumes_Å3": {"Cr": 9.8, "Rh": 16.6, "Zn": 10.6}}, "ground_state": {"method": "r²SCAN", "program": "our DFT code", "energy_above_hull_meV_per_atom": 0, "magnetic_order": "antiferromagnetic"}, "run_times": {"this_property": ["Our DFT code, r²SCAN single point with Bader charges (16 atoms, 1,024 k-points, spin-polarised): 68 s on 16 vCPUs (AMD EPYC)."]}}